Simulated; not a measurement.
{"formula": "CaIn2SnTe4", "space_group": "P2/m", "property": "phonon spectrum", "method": {"name": "harmonic phonons by finite displacements in r²SCAN+rVV10", "program": "The DFT code for the forces and phonopy 4.13 for the interpolation, with our own scripts for the force constants and sums", "known_error": "In our tests on crystals that r²SCAN makes metals without moments, the entropy at 298 K was typically 2% from the measured one and at worst 13% too low (13 crystals), the highest optical frequency at Γ, without any longitudinal shift, typically 4% and at worst 14% (14), and the zone's boundary wasn't tested."}, "notes": ["The force constants are from frozen waves at 8 distinct wavevectors, on a superlattice that is at least 8 Å across. The softest waves were calculated again with more k-points.", "The electrons are smeared by 0.15 eV, which weakens any anomaly that comes from the Fermi surface.", "On a superlattice under 10 Å across the displacements may be off by 5% or more, since it has few of the long waves on which they rest.", "The sums over the modes are given whether or not the crystal survives to each temperature, and leave out anharmonicity, thermal expansion and the electrons' part.", "The k-points can move a metal's low modes far: in our tests a denser mesh raised one by half in one metal, and made a large imaginary one real in another.", "An instability that the Fermi surface causes between the calculated wavevectors could be missed, as could a weak one to a uniform strain.", "The Debye temperature is that of a Debye spectrum with the same mean frequency, and can lie far from the usual one, which rests on the sound waves.", "The dispersion's lines are in the reciprocal axes of the conventional cell, and run from Γ up to the wave that doubles the primitive cell. A point with * is interpolated, which is least sure for the lowest branches, and can make a real mode imaginary. On a superlattice under 10 Å across, a low mode with * can be off by half or more, as one was in our test of HfVGe.", "Wavevectors q are in the reciprocal axes of the conventional cell.", "The values leave out spin–orbit coupling."], "values": {"has_imaginary_modes": false, "highest_frequency_cm-1": 190, "optical_frequencies_at_gamma_cm-1": [35, 38, 48, 62, 67, 69, 77, 77, 83, 84, 86, 87, 90, 93, 94, 107, 119, 124, 166, 180, 187], "frequencies_at_zone_boundary_cm-1": {"q = (0, 0, 1/2)": [19, 47, 48, 48, 52, 52, 56, 58, 63, 66, 77, 78, 82, 83, 90, 91, 96, 98, 108, 112, 134, 165, 174, 176], "q = (1/2, 0, 1/2)": [28, 29, 31, 34, 41, 45, 64, 65, 66, 74, 77, 79, 88, 88, 89, 90, 94, 99, 104, 105, 118, 165, 175, 181], "q = (1/2, 0, 0)": [28, 45, 48, 49, 51, 54, 56, 60, 63, 66, 75, 78, 80, 82, 88, 94, 97, 101, 106, 111, 129, 165, 171, 178], "q = (1/2, 1/2, 1/2)": [34, 34, 36, 39, 47, 51, 70, 76, 78, 82, 82, 87, 88, 88, 91, 92, 94, 97, 97, 121, 121, 173, 179, 190], "q = (0, 1/2, 0)": [40, 43, 46, 46, 46, 49, 64, 72, 72, 80, 81, 84, 89, 90, 91, 96, 97, 97, 101, 109, 111, 172, 176, 185], "q = (1/2, 1/2, 0)": [42, 49, 52, 55, 56, 57, 58, 62, 62, 74, 75, 75, 83, 92, 94, 95, 97, 107, 108, 111, 115, 171, 173, 182], "q = (0, 1/2, 1/2)": [44, 50, 54, 55, 55, 58, 59, 62, 64, 68, 74, 80, 85, 86, 92, 99, 101, 106, 108, 109, 114, 169, 176, 183]}, "dispersion_cm-1": {"(ζ, 0, 0)": {"ζ = 0": [0, 0, 0, 35, 38, 48, 62, 67, 69, 77, 77, 83, 84, 86, 87, 90, 93, 94, 107, 119, 124, 166, 180, 187], "ζ = 1/8*": [13, 14, 17, 37, 40, 50, 64, 65, 68, 74, 75, 80, 82, 86, 88, 92, 94, 97, 105, 120, 123, 166, 179, 186], "ζ = 1/4*": [25, 27, 31, 42, 45, 56, 58, 67, 68, 71, 72, 75, 76, 87, 91, 92, 95, 100, 105, 117, 125, 166, 176, 182], "ζ = 3/8*": [32, 37, 40, 48, 50, 59, 59, 59, 65, 67, 72, 78, 78, 84, 88, 93, 96, 101, 106, 112, 128, 165, 173, 179], "ζ = 1/2": [28, 45, 48, 49, 51, 54, 56, 60, 63, 66, 75, 78, 80, 82, 88, 94, 97, 101, 106, 111, 129, 165, 171, 178]}, "(0, ζ, 0)": {"ζ = 0": [0, 0, 0, 35, 38, 48, 62, 67, 69, 77, 77, 83, 84, 86, 87, 90, 93, 94, 107, 119, 124, 166, 180, 187], "ζ = 1/8*": [13, 27, 33, 46, 48, 48, 62, 70, 72, 73, 74, 79, 82, 85, 87, 91, 92, 94, 108, 116, 120, 169, 179, 185], "ζ = 1/4*": [25, 48, 48, 58, 61, 62, 63, 65, 66, 72, 72, 80, 84, 86, 87, 91, 92, 95, 108, 110, 110, 176, 176, 181], "ζ = 3/8*": [35, 46, 50, 52, 54, 54, 63, 70, 70, 75, 82, 84, 87, 88, 90, 92, 98, 99, 102, 103, 111, 173, 177, 183], "ζ = 1/2": [40, 43, 46, 46, 46, 49, 64, 72, 72, 80, 81, 84, 89, 90, 91, 96, 97, 97, 101, 109, 111, 172, 176, 185]}, "(0, 0, ζ)": {"ζ = 0": [0, 0, 0, 35, 38, 48, 62, 67, 69, 77, 77, 83, 84, 86, 87, 90, 93, 94, 107, 119, 124, 166, 180, 187], "ζ = 1/8*": [14, 14, 17, 36, 41, 50, 59, 69, 69, 73, 73, 80, 83, 87, 88, 93, 94, 97, 105, 120, 124, 166, 179, 186], "ζ = 1/4*": [27, 27, 30, 41, 46, 52, 58, 65, 66, 71, 73, 76, 80, 90, 90, 94, 96, 97, 104, 118, 128, 165, 177, 182], "ζ = 3/8*": [25, 38, 40, 48, 50, 57, 58, 59, 64, 67, 70, 80, 81, 88, 91, 91, 96, 98, 107, 114, 132, 165, 175, 177], "ζ = 1/2": [19, 47, 48, 48, 52, 52, 56, 58, 63, 66, 77, 78, 82, 83, 90, 91, 96, 98, 108, 112, 134, 165, 174, 176]}}, "density_of_states": {"bin_width_cm-1": 10, "percent_of_modes": [0, 0, 1, 4, 10, 12, 11, 11, 12, 13, 9, 4, 1, 0, 0, 0, 1, 9, 2]}, "mean_frequency_cm-1": 88, "mean_frequency_by_element_cm-1": {"Ca": 160, "In": 74, "Sn": 72, "Te": 81}, "debye_temperature_of_the_mean_frequency_K": 169, "widest_gap_cm-1": 31, "branch_groups": [{"branches": 21, "range_cm-1": [0, 134], "kinetic_energy_percent": {"Te": 55, "In": 28, "Sn": 14}}, {"branches": 3, "range_cm-1": [165, 190], "kinetic_energy_percent": {"Ca": 86, "Te": 12}}], "zero_point_energy_meV_per_atom": 16.4, "vibrational_free_energy_meV_per_atom": {"50 K": 15, "100 K": 6, "200 K": -28, "298 K": -73, "600 K": -256, "1000 K": -559}, "vibrational_entropy_J_per_K_mol_atoms": {"50 K": 10.3, "100 K": 23.3, "200 K": 39.3, "298 K": 49.0, "600 K": 66.2, "1000 K": 78.9}, "isochoric_heat_capacity_J_per_K_mol_atoms": {"50 K": 15.4, "100 K": 21.5, "200 K": 24.0, "298 K": 24.5, "600 K": 24.8, "1000 K": 24.9}, "isochoric_specific_heat_at_298_K_J_per_g_K": 0.218, "mean_on_site_force_constant_N_per_m": {"Ca": 64, "In": 42, "Sn": 40, "Te": 55}, "rms_displacement_along_one_axis_at_298_K_Å": {"Ca": 0.12, "In": 0.133, "Sn": 0.128, "Te": 0.118}, "rms_displacement_along_one_axis_at_0_K_Å": {"Ca": 0.056, "In": 0.048, "Sn": 0.047, "Te": 0.043}, "rms_displacement_by_axis_at_298_K_Å": {"Ca": {"a": 0.123, "b": 0.116, "c": 0.122}, "In": {"a": 0.135, "b": 0.131, "c": 0.135}, "Sn": {"a": 0.13, "b": 0.123, "c": 0.133}, "Te": {"a": 0.118, "b": 0.116, "c": 0.121}}}, "structure": {"cell": {"a": 7.673, "b": 4.404, "c": 7.761, "beta": 109}, "sites": [["Ca", "1a", 0, 0, 0], ["In", "1f", 0, 0.5, 0.5], ["In", "1g", 0.5, 0, 0.5], ["Sn", "1e", 0.5, 0.5, 0], ["Te", "2m", 0.2475, 0, 0.7469], ["Te", "2n", 0.2491, 0.5, 0.252]], "relaxed_in": "r²SCAN+rVV10", "starting_structure": "a calculated one from the Alexandria database"}, "ground_state": {"method": "r²SCAN+rVV10", "program": "dft", "energy_above_hull_meV_per_atom": 96, "magnetic_order": "none"}, "notes_on_the_results": {"notes": ["The zone's boundary is listed only where a wave doubles the cell. The softest mode there has 93% of its kinetic energy on Te. Te moves furthest."]}, "run_times": {"this_property": ["r²SCAN+rVV10 single point, 87 runs: from 15 s (8 atoms, 384 k-points) to 2.2 min (16 atoms, 480 k-points) on 16 vCPUs, summing to 72 min.", "phonopy, phonon spectrum and thermal properties from given force constants (8 atoms): 2 s on 4 vCPUs (Intel Xeon).", "phonopy, phonon density of states from given force constants (8 atoms): 1 s on 4 vCPUs (Intel Xeon).", "phonopy, phonon dispersion from given force constants (8 atoms): 1 s on 4 vCPUs (Intel Xeon).", "Together these used 19 vCPU-hours."]}}